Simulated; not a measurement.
{"series": "Capture at the (+2/+1) level of defects on a site of O in bixbyite Sc₂O₃", "what_changes": "the atom that is put in", "about": "These values are gathered from the members' own records, and the series may have further members that aren't given here. A pair of members is compared in the methods that have both. The methods disagree on it if two put it in opposite orders, each by more than any stated margin, and it's otherwise too close to tell if one is within that margin. Signs are counted likewise. A percentage is null where the mean size is within the margin. Agreement between methods doesn't show that they're right.", "quantities": [{"quantity": "the level above the valence band, in eV", "methods_and_checks": ["DFT, in supercells of 120 to 224 sites, with the screened hybrid HSE06, r²SCAN with 1/ε∞ of exact exchange (DD-r²SCAN), the middle-range hybrid HISS and plain r²SCAN. Each has its own band edges and its own curves, along the line between the two charges' minima. A small v is a vacancy. HSE06's levels passed their lab check, missing 55 measured ones, mostly in Si, Ge and GaN, by 0.13 eV on average (10% of the gap), while HISS's and r²SCAN's failed it. HSE06's differences within a host missed by 0.14 eV, nearly their own mean size, its only three in oxides were about 0.4 eV too shallow, and no gate oxide or silicon nitride was checked."], "members": [{"member": "v_O", "HSE06": 3.44, "DD-r²SCAN": 3.9, "HISS": 4.01, "r²SCAN": 2.65}, {"member": "N_O", "HSE06": 1.87, "DD-r²SCAN": 2.42, "HISS": 2.46, "r²SCAN": 1.08}], "agreement": {"margin": 0.03, "all methods": {"on_each_member's_sign": {"agree": 2, "disagree": 0}, "on_each_pair's_order": {"agree": 1, "disagree": 0}}, "DD-r²SCAN against HSE06": {"on_each_member's_sign": {"agree": 2, "disagree": 0}, "on_each_pair's_order": {"agree": 1, "disagree": 0}, "mean_difference": 0.505, "mean_absolute_difference_as_percent_of_the_mean_size": 19.0, "mean_absolute_difference_in_changes_between_members_as_percent_of_their_mean_size": 5.7}, "HISS against HSE06": {"on_each_member's_sign": {"agree": 2, "disagree": 0}, "on_each_pair's_order": {"agree": 1, "disagree": 0}, "mean_difference": 0.58, "mean_absolute_difference_as_percent_of_the_mean_size": 21.8, "mean_absolute_difference_in_changes_between_members_as_percent_of_their_mean_size": 1.3}, "r²SCAN against HSE06": {"on_each_member's_sign": {"agree": 2, "disagree": 0}, "on_each_pair's_order": {"agree": 1, "disagree": 0}, "mean_difference": -0.79, "mean_absolute_difference_as_percent_of_the_mean_size": 29.8, "mean_absolute_difference_in_changes_between_members_as_percent_of_their_mean_size": 0.0}}}, {"quantity": "the mean of the two charges' relaxation energies, in eV", "methods_and_checks": ["DFT, in supercells of 120 to 224 sites, with the screened hybrid HSE06, r²SCAN with 1/ε∞ of exact exchange (DD-r²SCAN), the middle-range hybrid HISS and plain r²SCAN. Each has its own band edges and its own curves, along the line between the two charges' minima. A small v is a vacancy. These missed their lab check: 20 in HSE06, mostly in GaN, were too large by 0.17 eV on average (53% of their mean), as an offset and not a factor, though changes within a host were good to 28%."], "members": [{"member": "v_O", "HSE06": 1.14, "DD-r²SCAN": 1.17, "HISS": 1.22, "r²SCAN": 1.05}, {"member": "N_O", "DD-r²SCAN": 1.38, "HISS": 1.42, "r²SCAN": 1.21}]}, {"quantity": "the classical barrier to capturing an electron, in eV, where the level is in the gap and the curves give one under 2.5", "methods_and_checks": ["DFT, in supercells of 120 to 224 sites, with the screened hybrid HSE06, r²SCAN with 1/ε∞ of exact exchange (DD-r²SCAN), the middle-range hybrid HISS and plain r²SCAN. Each has its own band edges and its own curves, along the line between the two charges' minima. A small v is a vacancy. These missed their lab check: half of 16 in HSE06 were 0.12 to 2.3 eV where the measured activation energy is under 0.09, so a high one doesn't show that the real capture is slow."], "members": [{"member": "v_O", "note": "HSE06's rests on an extended curve."}, {"member": "N_O"}]}, {"quantity": "the classical barrier to capturing a hole, in eV, where the level is in the gap and the curves give one under 2.5", "methods_and_checks": ["DFT, in supercells of 120 to 224 sites, with the screened hybrid HSE06, r²SCAN with 1/ε∞ of exact exchange (DD-r²SCAN), the middle-range hybrid HISS and plain r²SCAN. Each has its own band edges and its own curves, along the line between the two charges' minima. A small v is a vacancy. These missed their lab check: half of 16 in HSE06 were 0.12 to 2.3 eV where the measured activation energy is under 0.09, so a high one doesn't show that the real capture is slow."], "members": [{"member": "v_O"}, {"member": "N_O", "HSE06": 0.05, "r²SCAN": 0.0}]}]}